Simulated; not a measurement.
{"formula": "La2O2Te", "space_group": "I4/mmm", "property": "point defect", "of": {"defect": "N on O's site"}, "method": {"name": "HSE06 supercell at one k-point, with the atoms held where r²SCAN left them after a search in PBEsol, and corrected for its size", "program": "VASP 6.6.1, with our DFT code for the band gap and the permittivities, and pydefect 0.10.1 for the correction", "known_error": "Only two deep acceptors' levels were checked, which were 0.06 and 0.13 eV deeper than measured."}, "notes": ["Charges from +1 to −1 were calculated, in a supercell of 60 atoms whose images lie 11.7 Å apart. There, at one mean-value k-point, away from Γ, VASP relaxed eight defect structures with PBEsol, and then, with r²SCAN, the best at each charge that the defect held. A relaxation stops, often at its first step in the second functional, once it is predicted to gain under 4 meV more in the first or 8 meV in the second, and that gain is counted. One that runs out of steps may have up to 50 meV left. The size correction (after Kumagai and Oba) uses a static permittivity of 16 to 24 by axis.", "Only the nearest neighbours are listed, so longer bonds may be left out.", "The remaining notes are on the crystal's structure and ground state.", "The gap in r²SCAN is typically 20 to 30% too narrow, by our tests.", "With spin–orbit coupling a gap in r²SCAN is usually too narrow, so it needn't be nearer the real one than the gap without."], "caution": "Some of these results are doubtful; see the notes after them.", "structure": {"cell": {"a": 4.131, "c": 13.159}, "sites": [["La", "4e", 0, 0, 0.3409], ["O", "4d", 0, 0.5, 0.25], ["Te", "2a", 0, 0, 0]], "relaxed_in": "r²SCAN", "starting_structure": "a measured one from the Crystallography Open Database"}, "values": {"host_band_gap_eV": 2.78, "stable_charges": [0, -1], "transition_levels": [{"charges": "0/-1", "above_valence_band_eV": 0.02, "below_conduction_band_eV": 2.76, "kind": "shallow acceptor"}]}, "ground_state": {"method": "r²SCAN", "program": "our DFT code", "energy_above_hull_meV_per_atom": 0, "magnetic_order": "none"}, "notes_on_the_results": {"notes": ["VASP then ran HSE06 on two of the defect's structures and on the perfect cell, with the atoms held. Those are the states that were stable in r²SCAN or might become so, and the hybrid hasn't tested any other charge. The valence-band top is the perfect cell's highest level, moved by r²SCAN's step from its k-point to the true top, and the gap of 2.8 eV is HSE06's by our DFT code. These values leave out spin–orbit coupling, which narrows the ground state's gap by 0.19 eV.", "As the Fermi level rises through the gap, the defect's charge goes from 0 to −1. (0/−1) is shallow: no deeper state of its hole was found, and a hydrogen-like model with a calculated band mass of 0.54 free-electron masses binds it by roughly 0.017 eV. No positive state was found to be stable in the gap.", "Counting from the valence-band top, the study from r²SCAN's energies, in the same gap, has (0/−1) shallow, about 0.017 eV from the valence-band top by a hydrogen-like model.", "At a charge of −1, it has 4 La at 2.33 Å, where O had 4 La at 2.39 Å.", "In HSE06 some of the charge is in a band at a charge of 0, so that state is left out.", "Much of the conduction-band bottom lies on La, whose 4f levels r²SCAN misplaces, so the defect's levels are less sure than usual.", "These further numbers aren't settled. A state at a charge of 0 isn't counted, since some of the charge is in a band. If it is counted, then by HSE06's own states, at 0 and −1, (0/−1) lies 0.15 eV above the valence-band top. The energy of so spread a hole depends on the cell. At its one k-point, the perfect crystal's highest filled level lies 0.07 eV below the valence-band top, and the hole gains up to 0.10 eV by exchange with itself.", "A shallow level's depth isn't the hybrid's own, since the model takes its mass and permittivity from the study in r²SCAN. HSE06 often makes so wide a gap too narrow, by a few tenths of an eV or, in the widest, by over 2 eV, so levels may lie further from one edge or both than is given, and one just inside the true gap may be missed."]}, "run_times": {"this_property": ["Our DFT code, r²SCAN single point (5 atoms, 100 k-points): 5 s on 4 vCPUs (AMD EPYC).", "Our DFT code, HSE06 single point with band energies (5 atoms, 147 k-points, bands at 4 k-points): 54 s on 16 vCPUs (AMD EPYC).", "Our DFT code, r²SCAN single point with band energies (5 atoms, 147 k-points, bands at 4 k-points): 6 s on 4 vCPUs (AMD EPYC).", "Our DFT code, r²SCAN DFPT Γ-point phonons, permittivity and Born charges with their ground state (5 atoms, 147 k-points, further k-points of its own for the field's response): 46 s on 4 vCPUs (AMD EPYC).", "pydefect, finite-size charge corrections, 9 runs: 2 s each on 4 vCPUs, summing to 18 s.", "Its runs, timed or not, include those on the perfect crystal, and the semilocal search for the defect's structures."]}}